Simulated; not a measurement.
{"formula": "Ca2Pd2AgIn5", "space_group": "P4/mbm", "property": "relaxed structure and formation energy", "method": {"name": "r²SCAN", "program": "dft", "known_error": "On alloys and other crystals with few anions or none in our tests, it missed measured formation enthalpies by 0.05 eV per atom and volumes by 1.5% on average. Its competing phases and elements may have used any of our builds. Put on one zero, their energies agreed within 0.13 meV per atom in nine of ten, but about one magnetic run in fifty ended in another state."}, "notes": ["A learned potential took the relaxation's first steps, and DFT finished it. No distortion of lower symmetry was looked for, except any that an order of spins or orbitals brings, so the crystal may be unstable against one.", "The hull is built from a list of measured and predicted phases of these elements, in the same method. Most of those were relaxed by a learned potential and then loosely by DFT, which in a few left the potential's cell as it was.", "In our tests the cohesive energies of 22 transition metals missed by 0.4 eV per atom on average, and a compound carries its elements' errors in proportion.", "The states at the Fermi level are averaged over about 0.1 eV.", "A label such as In1 counts that element's sites, in the structure's order.", "Our list of phases has no other structure of this formula, so none was compared."], "values": {"formation_energy_eV_per_atom": -0.516, "energy_above_hull_meV_per_atom": 78, "cohesive_energy_eV_per_atom": 3.24, "band_gap_eV": 0.0, "states_at_fermi_level_per_eV_per_atom": 0.42, "unenhanced_sommerfeld_coefficient_mJ_per_K2_per_mol_of_atoms": 1.0, "density_g_per_cm3": 7.23, "volume_Å3_per_atom": 22.39, "magnetic_order": "none", "dimensions_of_bonding": 3, "is_polar": false, "nearest_neighbours_Å": {"Pd–In": 2.73, "Ca–Pd": 2.94, "Ag–In": 3.06}, "neighbours": {"Ca": "3 Pd (1 at 2.94 and 2 at 3.09 Å), 10 In (2 at 3.37, 4 at 3.40 and 4 at 3.49 Å) and 2 Ag at 3.74 Å", "Pd": "6 In (2 at 2.73 and 4 at 2.88 Å) and 3 Ca (1 at 2.94 and 2 at 3.09 Å)", "Ag": "8 In at 3.06 Å and 4 Ca at 3.74 Å", "In1": "4 Pd at 2.73 Å, 4 In at 3.09 Å and 4 Ca at 3.37 Å", "In2": "2 Pd at 2.88 Å, 2 Ag at 3.06 Å, 4 In (2 at 3.07, 1 at 3.09 and 1 at 3.36 Å) and 4 Ca (2 at 3.40 and 2 at 3.49 Å)"}, "shortest_distances_of_other_pairs_Å": {"Pd–Pd": 3.37}, "lowest_mixture_of_other_formulas": [{"formula": "CaPdIn2", "space_group": "Cmcm", "share_of_atoms": 0.571, "formation_energy_eV_per_atom": -0.715, "structure_is_from": "the Materials Project"}, {"formula": "CaIn2", "space_group": "P6_3/mmc", "share_of_atoms": 0.171, "formation_energy_eV_per_atom": -0.594, "structure_is_from": "the Materials Project"}, {"formula": "Pd2In3", "space_group": "P-3m1", "share_of_atoms": 0.143, "formation_energy_eV_per_atom": -0.556, "structure_is_from": "the Materials Project"}, {"formula": "Ag7In", "space_group": "Fm-3m", "share_of_atoms": 0.114, "formation_energy_eV_per_atom": -0.032, "structure_is_from": "Alexandria"}], "energy_above_that_mixture_meV_per_atom": 78}, "structure": {"cell": {"a": 10.193, "c": 4.311}, "sites": [["Ca", "4g", 0.1795, 0.6795, 0], ["Pd", "4g", 0.3833, 0.8833, 0], ["Ag", "2a", 0, 0, 0], ["In", "2c", 0, 0.5, 0.5], ["In", "8j", 0.0633, 0.2036, 0.5]], "relaxed_in": "r²SCAN", "before_relaxation": {"source": "a calculated one from the Alexandria database", "space_group": "P4/mbm", "cell": {"a": 10.33, "c": 4.306}, "sites": [["Ca", "4g", 0.1789, 0.6789, 0], ["Pd", "4g", 0.3819, 0.8819, 0], ["Ag", "2a", 0, 0, 0], ["In", "2c", 0, 0.5, 0.5], ["In", "8j", 0.0631, 0.2029, 0.5]]}}, "notes_on_the_results": {"notes": ["The formation energy is relative to fcc Ca, fcc Pd (ferromagnetic in r²SCAN, unlike the real metal; the moments lower that metal by about 10 meV per Pd atom), fcc Ag and tetragonal In.", "No lower state came from starting with parallel spins."]}, "run_times": {"relaxation_and_ground_state": ["The learned potential PET-MAD, first guess at the structure, which DFT may not use (20 atoms): 15 s on 4 vCPUs (AMD EPYC).", "r²SCAN single point, 4 runs (20 atoms): from 30 s (24 k-points, spin-polarised) to 46 s (72 k-points, spin-polarised, light settings) on 4 vCPUs (Intel Xeon), summing to 2.5 min.", "r²SCAN single point (20 atoms, 192 k-points): 17 s on 16 vCPUs (Intel Xeon).", "r²SCAN relaxation (20 atoms, 90 k-points, 5 steps): 26 s on 16 vCPUs (Intel Xeon).", "r²SCAN single point with band energies (20 atoms, 108 k-points, bands at 78 k-points): 77 s on 16 vCPUs (Intel Xeon).", "Together these used 43 vCPU-minutes."]}}